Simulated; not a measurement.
{"formula": "Ca2PdZn4Ga3", "space_group": "P-4m2", "property": "plasma frequency and Fermi velocity", "method": {"name": "r²SCAN", "program": "The DFT code and BoltzTraP2 26.3.1", "known_error": "In our tests on 28 metals, its plasma frequencies missed the measured ones by 13% in the median and were mostly too high, most of all in the magnets Fe and FeSn, at 1.7 and 2.6 times the measured."}, "notes": ["BoltzTraP2 interpolated the bands from 702 irreducible k-points. The sums over the Fermi surface are at 300 K, without spin–orbit coupling. The plasma frequency is Drude's, unscreened. All electrons are taken to have one mean free path λ, which isn't calculated. Correlations that make electrons heavier are left out."], "values": {"plasma_frequency_eV": 5.22, "rms_fermi_velocity_1e5_m_per_s": 7.43, "resistivity_times_mean_free_path_1e-16_ohm_m2": 14.2, "lowest_plasma_frequency_eV": 4.02, "highest_plasma_frequency_eV": 5.73, "resistivity_times_mean_free_path_along_best_axis_1e-16_ohm_m2": 11.7, "resistivity_times_mean_free_path_along_worst_axis_1e-16_ohm_m2": 24.7}, "structure": {"cell": {"a": 4.219, "c": 10.541}, "sites": [["Ca", "2g", 0, 0.5, 0.248], ["Pd", "1a", 0, 0, 0], ["Zn", "1c", 0.5, 0.5, 0.5], ["Zn", "1d", 0, 0, 0.5], ["Zn", "2g", 0, 0.5, 0.869], ["Ga", "1b", 0.5, 0.5, 0], ["Ga", "2g", 0, 0.5, 0.636]], "relaxed_in": "r²SCAN", "starting_structure": "a calculated one from the Alexandria database"}, "ground_state": {"method": "r²SCAN", "program": "dft", "energy_above_hull_meV_per_atom": 52, "magnetic_order": "none"}, "notes_on_the_results": {"notes": ["The plasma frequency is 5.73 eV in the ab plane and 4.02 along c, with a root mean square of 5.22. On their own k-mesh, these sums have 0.35 states per eV and atom at the Fermi level.", "The resistivity times λ is 11.7 × 10⁻¹⁶ Ω m² in the ab plane and 24.7 along c, with a harmonic mean of 14.2."]}, "run_times": {"this_property": ["r²SCAN single point with band energies (10 atoms, 256 k-points, bands at 50 k-points): 24 s on 4 vCPUs (AMD EPYC).", "r²SCAN single point with band energies, 6 runs (10 atoms, 256 k-points): from 15 s (bands at 276 k-points) to 35 s (bands at 320 k-points) on 16 vCPUs (AMD EPYC), summing to 2.5 min.", "BoltzTraP2, band interpolation and Boltzmann transport, 4 runs (10 atoms, 7 bands): from 8 s (50 irreducible k-points) to 15 s (702 irreducible k-points) on 4 vCPUs (AMD EPYC), summing to 42 s.", "Together these used 45 vCPU-minutes."]}}